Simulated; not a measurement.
{"formula": "YBi2O4F", "space_group": "P4/mmm", "property": "spin–orbit splittings at the band edges", "method": {"name": "r²SCAN with spin–orbit coupling", "program": "dft", "known_error": "In our tests on 11 semiconductors with no atom heavier than tellurium, r²SCAN's split-off energies were typically 5% under the measured ones (in Carrier and Wei, arXiv:cond-mat/0403409), while its gaps are usually too narrow, and its spin splittings have had only one test against measurement (Sakano et al., arXiv:1205.3005)."}, "notes": ["The bands, and so the gap, were made self-consistent with spin–orbit coupling, with no atom moved.", "The crystal has an inversion, which with time reversal keeps every level twofold, so no band's spins are split.", "Coordinates of k are in the reciprocal axes of the conventional cell.", "The remaining notes are on the crystal's structure and ground state.", "The gap in r²SCAN is typically 20 to 30% too narrow, by our tests.", "With spin–orbit coupling a gap in r²SCAN is usually too narrow, so it needn't be nearer the real one than the gap without."], "structure": {"cell": {"a": 3.803, "c": 8.534}, "sites": [["Y", "1a", 0, 0, 0], ["Bi", "2h", 0.5, 0.5, 0.2951], ["O", "4i", 0, 0.5, 0.163], ["F", "1b", 0, 0, 0.5]], "relaxed_in": "r²SCAN", "starting_structure": "a calculated one from the Open Quantum Materials Database"}, "values": {"r²SCAN_gap_without_the_coupling_eV": 1.72, "r²SCAN_gap_with_the_coupling_eV": 1.58, "valence_top_at": "near k = (0.25, 0, 0)", "conduction_bottom_at": "Γ", "valence_spin_splitting_meV": 0, "valence_spin_splitting_coefficient_α_eV_Å": 0, "conduction_spin_splitting_meV": 0, "conduction_spin_splitting_coefficient_α_eV_Å": 0}, "ground_state": {"method": "r²SCAN", "program": "dft", "energy_above_hull_meV_per_atom": 30, "magnetic_order": "none"}, "notes_on_the_results": {"notes": ["Without the coupling, neither edge is a threefold level that lies clear of the other bands, so no split-off energy is given."]}, "run_times": {"this_property": ["r²SCAN+SOC single point with band energies (8 atoms, 72 k-points, with a search for the band edges over many further k-points): 9 s on 16 vCPUs (AMD EPYC)."]}}